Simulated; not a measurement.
{"formula": "Sc8CoSn2", "space_group": "Immm", "property": "Bader charges", "method": {"name": "r²SCAN, with Bader's analysis of the density", "program": "our DFT code", "known_error": "In our tests on over 100 crystals, our DFT code's and VASP's mean charges of an element differed by 0.01 e in the median, and by about 0.3 e at most, in perchlorates, where our DFT code's match a calculation with all the electrons."}, "notes": ["Sites are numbered by element in the order of the structure's list, and are given only where an element's atoms differ by 0.05 e or more.", "A Bader charge is not an oxidation state: in a salt it's usually smaller, and in an alloy it also counts how the atoms share the space.", "Our own script averages the atoms' charges, and gives any maximum of the density on a bond between two like atoms of a non-metal or metalloid to those atoms.", "Electrons between the atoms, as in an electride, count as an atom's unless the density has a maximum there.", "The values leave out spin–orbit coupling.", "The remaining notes are on the crystal's structure and ground state.", "r²SCAN puts the magnetic metals Cr, Fe and Co too low in energy beside many of their compounds, so one that has been made can seem unstable, most of all where that element is among its competing phases.", "r²SCAN can give a metal moments that are too large, or that the real one lacks, and can choose the wrong order."], "structure": {"cell": {"a": 5.065, "b": 6.464, "c": 14.774}, "sites": [["Sc", "4g", 0, 0.2428, 0], ["Sc", "4i", 0, 0, 0.1899], ["Sc", "8l", 0, 0.2414, 0.3745], ["Co", "2b", 0, 0.5, 0.5], ["Sn", "4j", 0.5, 0, 0.3148]], "relaxed_in": "r²SCAN", "starting_structure": "a calculated one from the Alexandria database"}, "values": {"mean_charges_e": {"Sc": 1.08, "Co": -3.39, "Sn": -2.64}, "charges_of_unlike_sites_e": {"Sc1": 1.11, "Sc2": 1.02, "Sc3": 1.11}, "mean_basin_volumes_Å3": {"Sc": 15.2, "Co": 36.0, "Sn": 42.1}}, "ground_state": {"method": "r²SCAN", "program": "our DFT code", "energy_above_hull_meV_per_atom": 64, "magnetic_order": "ferrimagnetic"}, "run_times": {"this_property": ["Our DFT code, r²SCAN single point with Bader charges (11 atoms, 480 k-points, spin-polarised): 62 s on 16 vCPUs (AMD EPYC)."]}}